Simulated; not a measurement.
{"formula": "C8H20N6O4S2", "space_group": "P-1", "property": "effective masses", "method": {"name": "r²SCAN+rVV10 without spin–orbit coupling or phonons, as the bare bands' conductivity masses, averaged over each edge's carriers at 300 K", "program": "The DFT code and BoltzTraP2 26.3.1"}, "notes": ["A carrier's mass is the harmonic mean over directions.", "The distance to the next band is the least at one k-point, among the states within 0.1 eV of the edge.", "Values are capped at 50 mₑ. A heavier mass is only rough, and the interpolation's noise can make it far too light.", "Coordinates of k are in the reciprocal axes of the conventional cell.", "The remaining notes are on the crystal's structure and ground state.", "In a crystal of molecules, the gap in r²SCAN+rVV10 was typically 35 to 45% narrower than by G₀W₀ in our tests."], "values": {"electron_mass_mₑ": 5.8, "electron_masses_by_direction_mₑ": {"at 17° from [1−10]": 3.4, "at 19° from a": 4.7, "normal to the ab plane": "over 50"}, "electron_density_of_states_mass_mₑ": 6.0, "effective_density_of_conduction_states_at_300_K_per_cm3": 3.7e+20, "conduction_bottom_at": "zone-boundary point k = (0.5, 0.5, 0.5)", "distance_to_the_next_conduction_band_eV": 1.72, "hole_mass_mₑ": 9.3, "hole_masses_by_direction_mₑ": {"along [1−10]": 3.7, "at 12° from [110]": 34, "at 12° from the normal to the ab plane": "over 50"}, "hole_density_of_states_mass_mₑ": 11, "effective_density_of_valence_states_at_300_K_per_cm3": 9.2e+20, "valence_top_at": "zone-boundary point k = (0, 0.5, 0.5)", "distance_to_the_next_valence_band_eV": 0.01}, "structure": {"cell": {"a": 6.21, "b": 6.51, "c": 9.199, "alpha": 80.92, "beta": 80.06, "gamma": 75.84}, "sites": [["C", "2i", 0.105, 0.4054, 0.4903], ["C", "2i", 0.2337, 0.0227, 0.1167], ["C", "2i", 0.3195, 0.8996, 0.7161], ["C", "2i", 0.379, 0.6918, 0.8149], ["H", "2i", 0.0546, 0.6381, 0.8596], ["H", "2i", 0.1583, 0.9983, 0.7571], ["H", "2i", 0.177, 0.7887, 0.5623], ["H", "2i", 0.22, 0.5033, 0.7227], ["H", "2i", 0.2491, 0.4194, 0.9014], ["H", "2i", 0.2633, 1.0084, 0.4956], ["H", "2i", 0.3823, 0.7258, 0.9266], ["H", "2i", 0.4477, 0.9892, 0.7128], ["H", "2i", 0.4556, 0.7701, 0.5143], ["H", "2i", 0.4557, 0.3994, 0.2254], ["O", "2i", 0.0926, 0.2614, 0.418], ["O", "2i", 0.2733, 0.41, 0.5475], ["N", "2i", 0.2113, 0.1921, 0.0458], ["N", "2i", 0.2158, 0.5548, 0.8248], ["N", "2i", 0.3074, 0.864, 0.5618], ["S", "2i", 0.2586, 0.7918, 0.2177]], "relaxed_in": "r²SCAN+rVV10", "starting_structure": "a measured one from the Crystallography Open Database"}, "ground_state": {"method": "r²SCAN+rVV10", "program": "dft", "energy_above_hull_meV_per_atom": 114, "magnetic_order": "none"}, "notes_on_the_results": {"notes": ["Electrons, whose edge lies at the zone-boundary point k = (0.5, 0.5, 0.5): 3.35 mₑ at 17° from [1−10], 4.68 at 19° from a and 350 normal to the ab plane, with a harmonic mean of 5.83. Their density-of-states mass, with all bands and valleys, is 5.96 mₑ. At the edge's own wavevector, the next band lies 1.82 eV higher. Among the states within 0.1 eV of the edge, that vertical distance falls to about 1.72 eV.", "Holes, whose edge lies at the zone-boundary point k = (0, 0.5, 0.5): 3.66 mₑ along [1−10], 33.6 at 12° from [110] and 52 at 12° from the normal to the ab plane, with a harmonic mean of 9.32. Their density-of-states mass, with all bands and valleys, is 11.1 mₑ. At the edge's own wavevector, the next band lies 0.17 eV lower. Among the states within 0.1 eV of the edge, that vertical distance falls to about 0.01 eV.", "The remaining notes are on the crystal's structure and ground state.", "Its volume ends 6% smaller than in the measured structure from which it began. The calculation leaves out thermal and zero-point expansion."], "on_the_method": {"known_error": "We have no test on crystals of molecules or on bands as narrow as its electrons' and holes', whose masses depend strongly on the functional, and whose real carriers often hop as small polarons."}}, "run_times": {"this_property": ["r²SCAN+rVV10 single point with band energies, 5 runs (40 atoms, 32 k-points): from 6 s (bands at 1 k-point) to 20 s (bands at 297 k-points) on 16 vCPUs (AMD EPYC), summing to 71 s.", "BoltzTraP2, band interpolation and Boltzmann transport (40 atoms, 5 bands, 342 irreducible k-points): 5 s on 4 vCPUs (AMD EPYC).", "Together these used 19 vCPU-minutes."]}}